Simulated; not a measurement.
{"formula": "SrZn2WN4", "space_group": "I-42m", "property": "infrared spectrum", "method": {"name": "r²SCAN, from the harmonic vibrations at Γ and the Born charges", "program": "dft", "known_error": "In our tests of r²SCAN on 200 measured infrared and Raman lines of 41 crystals, half of the frequencies were within 1.6% and nine in ten within 7%, soft ones worst, but no intensity was compared with a measurement."}, "notes": ["By symmetry, the optical modes are 2A1 + 2B1, seen in Raman spectra alone; 4B2 + 6E, seen in both Raman and infrared spectra; and A2, seen in neither.", "Only a few kinds of bond are examined in naming a mode's motion, so it may also stretch others.", "The lines are at their harmonic, transverse frequencies. Stability away from Γ wasn't calculated. Intensities are areas, averaged over directions and for a mole of the formula as it's written. A relative one has the largest as 100, and is null where symmetry forbids the line. Brackets give the direction of the field that is absorbed. Only the main shares of the kinetic energy are given.", "The values leave out spin–orbit coupling.", "The remaining notes are on the crystal's structure and ground state.", "The gap in r²SCAN is typically 20 to 30% too narrow, by our tests."], "values": {"infrared_active_lines": 10, "strongest_line_cm-1": 729, "its_intensity_km_per_mol": 4086, "total_intensity_km_per_mol": 9357, "highest_polar_longitudinal_frequency_cm-1": 838, "lines": [{"frequency_cm-1": 130, "symmetry": "B2 (∥ c)", "relative_intensity": 4, "raman_active": true, "kinetic_energy": "Sr 72%, W 23%"}, {"frequency_cm-1": 137, "symmetry": "B1", "relative_intensity": null, "raman_active": true, "kinetic_energy": "Zn 100%"}, {"frequency_cm-1": 169, "symmetry": "E (⊥ c)", "relative_intensity": 0, "raman_active": true, "kinetic_energy": "Sr 50%, Zn 43%"}, {"frequency_cm-1": 171, "symmetry": "B2 (∥ c)", "relative_intensity": 4, "raman_active": true, "kinetic_energy": "Zn 71%, W 17%"}, {"frequency_cm-1": 173, "symmetry": "E (⊥ c)", "relative_intensity": 3, "raman_active": true, "kinetic_energy": "Zn 49%, W 29%, Sr 19%"}, {"frequency_cm-1": 193, "symmetry": "E (⊥ c)", "relative_intensity": 9, "raman_active": true, "kinetic_energy": "Zn 75%, W 18%"}, {"frequency_cm-1": 321, "symmetry": "E (⊥ c)", "relative_intensity": 0, "raman_active": true, "kinetic_energy": "N 93%"}, {"frequency_cm-1": 399, "symmetry": "B2 (∥ c)", "relative_intensity": 20, "raman_active": true, "kinetic_energy": "N 86%"}, {"frequency_cm-1": 407, "symmetry": "A1", "relative_intensity": null, "raman_active": true, "kinetic_energy": "N 100%"}, {"frequency_cm-1": 444, "symmetry": "B1", "relative_intensity": null, "raman_active": true, "kinetic_energy": "N 100%"}, {"frequency_cm-1": 446, "symmetry": "E (⊥ c)", "relative_intensity": 34, "raman_active": true, "kinetic_energy": "N 91%"}, {"frequency_cm-1": 461, "symmetry": "A2", "relative_intensity": null, "raman_active": false, "kinetic_energy": "N 100%"}, {"frequency_cm-1": 698, "symmetry": "B2 (∥ c)", "relative_intensity": 54, "raman_active": true, "kinetic_energy": "N 93%", "motion": "stretches W–N"}, {"frequency_cm-1": 729, "symmetry": "E (⊥ c)", "relative_intensity": 100, "raman_active": true, "kinetic_energy": "N 92%", "motion": "stretches W–N"}, {"frequency_cm-1": 895, "symmetry": "A1", "relative_intensity": null, "raman_active": true, "kinetic_energy": "N 100%", "motion": "stretches W–N"}]}, "structure": {"cell": {"a": 5.345, "c": 7.589}, "sites": [["Sr", "2a", 0, 0, 0], ["Zn", "4d", 0, 0.5, 0.25], ["W", "2b", 0, 0, 0.5], ["N", "8i", 0.1998, 0.1998, 0.3548]], "relaxed_in": "r²SCAN", "starting_structure": "a calculated one from the Alexandria database"}, "ground_state": {"method": "r²SCAN", "program": "dft", "energy_above_hull_meV_per_atom": 65, "magnetic_order": "none"}, "notes_on_the_results": {"notes": ["The Born charges, as means over directions and each element's atoms, are 2.54 for Sr, 2.29 for Zn, 4.10 for W and −2.80 for N. A line's dipole needn't follow from the mean Born charges, since their principal values run from −4.88 to −1.57 for N."]}, "run_times": {"this_property": ["r²SCAN DFPT Γ-point phonons, permittivity and Born charges with their ground state (8 atoms, 5×5×5 k-mesh, further k-points of its own for the field's response): 29 s on 16 vCPUs (Intel Xeon)."]}}